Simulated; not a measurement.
{"material": "amorphous SiO₂/largely crystalline HfO₂ with an oxide layer of 50% In and 50% U", "family": "dipole layers between amorphous silica and largely crystalline hafnia", "design": {"dopant": "U", "codopant": "In", "share": 50}, "added_cations_1e14_per_cm2": {"In": 3.63, "U": 3.63}, "method": "Learned potentials made this structure. NEP89 quenched the two films, and PET-MAD relaxed them, and then, with every mass set to 25 u, melted the middle of the stack at 5000 K, held it at 3200 K for 4.5 ps, cooled it to 1400 K in 9 ps and then to 100 K, and relaxed it. r²SCAN at 500 eV (PAW, Γ point, dipole correction) then relaxed it for up to 12 steps, towards 0.12 eV/Å. Atoms tagged 0 stayed where the potentials put them, and those tagged 2 moved as one body. The undoped stacks' and crystalline oxides' values were calculated beforehand in the DFT code, with the same PAW files. A threshold shift is the vacuum step of a blank, which is the same stack with a layer of HfO₂, less this stack's.", "check_against_measurements": "This method missed its check: for six elements, differences between mean shifts were 0.32 V off, where 0.25 was allowed and predicting no change gives 0.44. That supports a large change's direction, and not its size. The other quantities are unchecked. No measured shift was compared for In. No measured shift was compared for U.", "limits": "There is no silicon channel, gate metal or fixed charge, and the layer was put at the interface by hand. The potentials have no explicit long-range electrostatics. PET-MAD's energies favour large dipoles more than r²SCAN's do, so it probably exaggerates differences between layers. The slab's free faces can set its gap. The melt's height is fixed by an assumed volume for each oxide, which the added thickness mostly repeats.", "note": "This is one small glass. Its step scatters from glass to glass by 0.6 to 1.2 V, depending on the layer, so only the mean of many is a prediction. A state's shares are as the DFT code divides it among the atoms, and another division would give other shares.", "zero_of_the_shifts": "The blank only adds HfO₂ to HfO₂, which should shift nothing, yet its vacuum step lies 0.26 ± 0.05 V from that of the stack with no layer, for an unknown cause. So the zero of these shifts is unsure by about that much, and those from the blank were mostly more negative than the measured ones. This layer's mean shift is negative from the blank and positive from the stack with no layer, so the calculation doesn't show which way it moves a threshold.", "threshold_shift_of_all_cells_V": {"mean": -0.14, "standard_error": 0.062, "cells": 125, "mean_from_the_stack_with_no_layer": 0.115}, "r2SCAN": {"vacuum_step_hafnia_less_silica_eV": -0.892, "slab_gap_eV": 1.071, "highest_filled_state_shares": {"O": 0.93, "Si": 0.0, "Hf": 0.05, "U": 0.01, "In": 0.01}, "lowest_empty_state_shares": {"O": 0.08, "Si": 0.0, "Hf": 0.0, "U": 0.92, "In": 0.0}, "threshold_shift_V": -0.667, "largest_force_left_eV_per_angstrom": 0.054, "dopants": {"In": {"effective_coordination_number": 5.67, "oxygen_bond_angstrom": 2.155, "share_of_its_oxygens_on_Si": 0.09, "share_of_its_oxygens_on_Hf": 0.64}, "U": {"effective_coordination_number": 4.67, "oxygen_bond_angstrom": 2.022, "share_of_its_oxygens_on_Si": 0.25, "share_of_its_oxygens_on_Hf": 0.4}}, "Si_O_Si_bridges": 44, "oxygens_on_one_Si": 8, "O_O_bonds": 0}, "structure_from_the_learned_potentials": {"cell_angstrom": [10.5, 10.5, 30.0], "elements": "O O Si O O O O Si Si O O Si O O O Si O O Si Si Si O O Si O O O Si O O Si Si O O O O O Si Si O O O Si Si O O Si O O Si O O O O O O O O O Si O Si Si O O O O Si Si O O Si O Hf O Hf O Hf Hf O O Hf Hf O O O O Hf O O O O O O O Hf O Hf O Hf O Hf O O Hf O O Hf O O O Hf O Hf O O O O O Hf O O O Hf O O O O Hf Hf O Hf Hf Hf O O O Hf O O O O O Hf O O O O O U U O In O O In O O In O O O O O O In U O U O", "tags": "01110100010100111001001000001100110001001010111011101010000110101111011111221112112122221122211211111212211122222222111112111212122112122221122211111111111111111111111111", "positions_angstrom": [[2.293, 9.936, 7.316], [7.739, 0.953, 10.306], [4.026, 7.511, 11.796], [2.601, 5.189, 11.016], [10.026, 10.475, 7.521], [8.93, 9.056, 10.626], [7.614, 9.796, 6.212], [3.198, 8.731, 6.722], [0.568, 2.601, 8.789], [5.271, 9.857, 15.116], [9.346, 1.275, 5.424], [5.205, 10.301, 12.031], [1.461, 1.271, 8.797], [9.196, 4.045, 5.556], [3.01, 2.82, 13.696], [5.952, 6.51, 9.863], [6.729, 9.709, 12.248], [6.15, 9.936, 8.368], [1.002, 10.329, 8.215], [5.946, 5.187, 12.362], [3.392, 6.002, 7.598], [3.493, 7.612, 7.874], [2.936, 9.775, 17.175], [0.441, 7.893, 5.921], [5.853, 1.203, 6.406], [0.282, 7.858, 7.563], [1.754, 5.787, 7.664], [6.083, 5.442, 6.863], [7.003, 7.537, 10.538], [5.142, 0.17, 10.476], [0.398, 6.431, 8.373], [9.341, 2.633, 6.345], [6.038, 5.129, 10.729], [5.277, 3.819, 12.886], [2.081, 8.043, 5.649], [0.166, 2.857, 7.247], [4.703, 9.292, 6.24], [3.045, 4.093, 9.922], [6.062, 10.117, 6.751], [10.09, 9.16, 5.34], [1.272, 2.006, 18.608], [6.029, 2.026, 8.867], [2.904, 2.796, 15.369], [9.2, 10.286, 6.116], [0.855, 9.429, 9.606], [1.616, 3.67, 9.334], [10.442, 9.608, 10.957], [9.614, 5.577, 7.778], [10.259, 0.702, 11.112], [4.165, 2.696, 12.519], [9.704, 2.694, 9.674], [6.267, 6.156, 8.306], [8.16, 9.592, 15.136], [4.55, 5.86, 6.397], [4.788, 1.195, 12.75], [10.116, 6.56, 5.41], [7.469, 5.895, 6.09], [5.995, 3.833, 6.867], [8.076, 2.392, 7.325], [6.348, 0.606, 9.523], [4.264, 9.029, 12.339], [9.087, 5.544, 6.201], [9.075, 1.756, 10.853], [3.85, 4.76, 8.568], [0.341, 8.95, 12.357], [0.25, 5.758, 12.346], [4.526, 7.224, 10.257], [1.412, 6.25, 11.338], [6.465, 2.39, 7.349], [8.916, 2.544, 12.263], [0.586, 6.583, 9.951], [7.712, 8.578, 11.539], [6.437, 4.571, 20.896], [8.301, 0.658, 20.439], [4.694, 0.477, 22.65], [8.186, 1.739, 24.229], [5.369, 6.802, 18.69], [1.244, 5.963, 20.514], [1.542, 0.675, 17.073], [6.432, 2.89, 24.658], [1.212, 4.46, 19.113], [4.808, 5.882, 20.465], [9.932, 4.325, 23.127], [8.619, 1.896, 18.613], [4.693, 5.727, 22.645], [9.939, 0.449, 24.604], [1.183, 0.482, 22.646], [4.688, 6.987, 24.227], [0.998, 9.84, 18.845], [9.924, 7.041, 20.908], [9.942, 8.14, 24.656], [8.189, 8.455, 22.843], [4.691, 8.454, 22.838], [6.487, 9.906, 20.876], [9.792, 4.355, 14.666], [4.687, 1.739, 24.229], [6.533, 1.916, 20.244], [2.898, 3.22, 19.402], [4.354, 1.705, 18.734], [6.517, 8.413, 19.223], [2.972, 9.789, 20.95], [1.184, 1.74, 24.228], [4.694, 9.564, 18.987], [1.183, 3.206, 22.837], [1.185, 6.99, 24.223], [0.94, 7.282, 18.945], [5.293, 6.934, 15.492], [4.856, 0.065, 17.02], [6.443, 0.449, 24.601], [4.686, 3.201, 22.835], [2.935, 5.697, 24.589], [9.939, 9.577, 23.13], [8.182, 5.733, 22.646], [2.934, 4.32, 23.124], [8.183, 3.206, 22.839], [1.178, 5.73, 22.643], [6.462, 1.294, 17.262], [6.306, 4.127, 17.148], [3.06, 7.031, 20.364], [9.894, 8.436, 19.45], [2.964, 1.88, 20.843], [2.936, 8.137, 24.655], [8.807, 1.936, 15.482], [4.542, 0.493, 20.487], [3.027, 7.046, 17.368], [6.437, 5.697, 24.602], [8.323, 9.832, 18.856], [6.436, 8.139, 24.66], [2.725, 8.322, 18.709], [6.442, 9.572, 23.132], [8.194, 0.482, 22.648], [10.006, 3.294, 19.374], [8.153, 5.874, 20.528], [6.435, 4.324, 23.129], [7.451, 5.306, 12.983], [9.934, 2.891, 24.656], [2.936, 0.448, 24.597], [8.188, 6.987, 24.231], [2.935, 2.889, 24.654], [10.454, 7.328, 14.677], [9.816, 9.768, 20.998], [1.188, 8.457, 22.833], [9.933, 5.698, 24.599], [2.939, 9.573, 23.13], [8.216, 7.901, 12.927], [9.939, 4.548, 20.997], [7.928, 6.782, 15.327], [3.466, 1.421, 16.074], [6.469, 7.137, 20.875], [10.103, 2.507, 14.135], [6.475, 3.071, 18.64], [9.967, 1.857, 20.762], [1.228, 0.599, 20.55], [6.382, 9.003, 17.193], [3.722, 2.964, 10.933], [10.197, 9.36, 14.315], [0.252, 0.806, 13.715], [2.946, 4.571, 21.007], [4.459, 5.665, 17.004], [4.999, 6.51, 12.7], [10.461, 10.284, 16.303], [2.416, 7.39, 11.925], [3.437, 4.097, 16.101], [8.26, 7.287, 18.985], [8.314, 4.404, 19.041], [8.395, 0.43, 16.905], [9.178, 6.198, 13.768], [4.506, 4.383, 18.962], [6.56, 8.318, 15.14], [1.296, 2.444, 15.688]]}, "structure_after_r2SCAN": {"cell_angstrom": [10.5, 10.5, 30.0], "elements": "O O Si O O O O Si Si O O Si O O O Si O O Si Si Si O O Si O O O Si O O Si Si O O O O O Si Si O O O Si Si O O Si O O Si O O O O O O O O O Si O Si Si O O O O Si Si O O Si O Hf O Hf O Hf Hf O O Hf Hf O O O O Hf O O O O O O O Hf O Hf O Hf O Hf O O Hf O O Hf O O O Hf O Hf O O O O O Hf O O O Hf O O O O Hf Hf O Hf Hf Hf O O O Hf O O O O O Hf O O O O O U U O In O O In O O In O O O O O O In U O U O", "tags": "01110100010100111001001000001100110001001010111011101010000110101111011111221112112122221122211211111212211122222222111112111212122112122221122211111111111111111111111111", "positions_angstrom": [[2.293, 9.936, 7.316], [7.719, 0.942, 10.331], [4.031, 7.419, 11.79], [2.671, 5.12, 11.002], [10.026, 10.475, 7.521], [8.933, 9.019, 10.518], [7.614, 9.796, 6.212], [3.198, 8.731, 6.722], [0.568, 2.601, 8.789], [5.447, 9.792, 14.822], [9.346, 1.275, 5.424], [5.23, 10.214, 12.03], [1.461, 1.271, 8.797], [9.196, 4.045, 5.556], [2.997, 2.776, 13.518], [5.936, 6.466, 9.85], [6.757, 9.593, 12.231], [6.15, 9.936, 8.368], [1.002, 10.329, 8.215], [5.985, 5.101, 12.316], [3.392, 6.002, 7.598], [3.493, 7.612, 7.874], [3.228, 9.617, 16.864], [0.441, 7.893, 5.921], [5.853, 1.203, 6.406], [0.282, 7.858, 7.563], [1.754, 5.787, 7.664], [6.083, 5.442, 6.863], [6.983, 7.521, 10.46], [5.166, 0.106, 10.478], [0.398, 6.431, 8.373], [9.341, 2.633, 6.345], [6.086, 5.078, 10.687], [5.314, 3.721, 12.8], [2.081, 8.043, 5.649], [0.166, 2.857, 7.247], [4.703, 9.292, 6.24], [3.068, 4.044, 9.878], [6.062, 10.117, 6.751], [10.09, 9.16, 5.34], [1.577, 1.792, 18.32], [6.029, 2.026, 8.867], [3.054, 2.685, 15.192], [9.2, 10.286, 6.116], [0.896, 9.391, 9.557], [1.61, 3.671, 9.335], [10.44, 9.563, 10.852], [9.614, 5.577, 7.778], [10.242, 0.646, 11.038], [4.203, 2.616, 12.397], [9.701, 2.678, 9.662], [6.267, 6.156, 8.306], [8.358, 9.562, 14.827], [4.55, 5.86, 6.397], [4.81, 1.127, 12.707], [10.116, 6.56, 5.41], [7.469, 5.895, 6.09], [5.995, 3.833, 6.867], [8.076, 2.392, 7.325], [6.341, 0.6, 9.519], [4.279, 8.942, 12.307], [9.087, 5.544, 6.201], [9.074, 1.728, 10.826], [3.85, 4.76, 8.568], [0.395, 8.856, 12.202], [0.31, 5.516, 12.264], [4.499, 7.149, 10.242], [1.458, 6.152, 11.314], [6.465, 2.39, 7.349], [9.005, 2.521, 12.241], [0.621, 6.559, 9.954], [7.744, 8.509, 11.45], [6.758, 4.336, 20.478], [8.596, 0.458, 20.11], [5.021, 0.232, 22.28], [8.513, 1.493, 23.858], [5.659, 6.63, 18.342], [1.555, 5.754, 20.154], [1.788, 0.459, 16.796], [6.759, 2.644, 24.287], [1.533, 4.261, 18.747], [5.112, 5.68, 20.125], [10.259, 4.079, 22.756], [8.895, 1.717, 18.286], [5.02, 5.481, 22.274], [10.266, 0.203, 24.233], [1.51, 0.237, 22.275], [5.015, 6.741, 23.856], [1.296, 9.647, 18.497], [10.234, 6.832, 20.536], [10.269, 7.894, 24.285], [8.516, 8.209, 22.472], [5.018, 8.208, 22.467], [6.809, 9.672, 20.527], [9.921, 4.256, 14.626], [5.014, 1.494, 23.858], [6.819, 1.68, 19.902], [3.215, 3.026, 19.051], [4.659, 1.521, 18.365], [6.823, 8.222, 18.887], [3.293, 9.577, 20.573], [1.511, 1.494, 23.857], [5.019, 9.403, 18.641], [1.51, 2.961, 22.466], [1.512, 6.744, 23.852], [1.26, 7.092, 18.607], [5.563, 6.841, 15.229], [5.1, 0.002, 16.753], [6.77, 0.203, 24.23], [5.013, 2.955, 22.464], [3.263, 5.452, 24.218], [10.266, 9.331, 22.759], [8.509, 5.487, 22.275], [3.262, 4.074, 22.753], [8.511, 2.96, 22.468], [1.505, 5.484, 22.272], [6.742, 1.213, 16.889], [6.647, 3.99, 16.834], [3.379, 6.819, 20.0], [10.197, 8.229, 19.081], [3.301, 1.683, 20.491], [3.263, 7.891, 24.284], [9.159, 1.804, 15.232], [4.872, 0.303, 20.147], [3.314, 6.9, 16.994], [6.764, 5.452, 24.232], [8.606, 9.646, 18.505], [6.763, 7.893, 24.289], [3.03, 8.137, 18.368], [6.769, 9.327, 22.761], [8.521, 0.236, 22.277], [10.327, 3.088, 19.022], [8.476, 5.676, 20.165], [6.762, 4.078, 22.758], [7.473, 5.213, 12.963], [10.261, 2.645, 24.285], [3.263, 0.202, 24.226], [8.515, 6.741, 23.86], [3.262, 2.643, 24.284], [10.606, 7.204, 14.445], [10.125, 9.549, 20.625], [1.516, 8.211, 22.462], [10.26, 5.453, 24.228], [3.266, 9.327, 22.759], [8.299, 7.756, 12.774], [10.262, 4.337, 20.624], [8.15, 6.735, 15.199], [3.642, 1.281, 15.781], [6.78, 6.919, 20.519], [10.406, 2.494, 13.936], [6.798, 2.927, 18.323], [10.269, 1.651, 20.409], [1.547, 0.4, 20.21], [6.65, 8.905, 16.844], [3.764, 2.878, 10.822], [10.374, 9.292, 14.121], [0.523, 0.782, 13.538], [3.272, 4.361, 20.638], [4.76, 5.521, 16.703], [5.027, 6.413, 12.65], [10.697, 10.067, 16.051], [2.428, 7.278, 11.976], [3.677, 3.941, 15.913], [8.555, 7.092, 18.629], [8.642, 4.218, 18.667], [8.639, 0.286, 16.613], [9.279, 6.059, 13.67], [4.824, 4.193, 18.609], [6.742, 8.276, 14.836], [1.465, 2.36, 15.583]]}, "run_times": ["melt and quench of 2 cells with the learned potential PET-MAD, 64 runs (170 atoms): 2,720 to 5,560 s each on 4 vCPUs (AMD EPYC, Intel Xeon).", "r²SCAN relaxation, 128 runs (170 atoms): 458 to 3,159 s each on 16 vCPUs (AMD EPYC, Intel Xeon).", "HSE06 single point, 4 runs (170 atoms): 828 to 1,350 s each on 16 vCPUs (AMD EPYC, Intel Xeon)."]}